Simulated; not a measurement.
{"formula": "CuAg5Ga4", "space_group": "C2/m", "property": "Bader charges", "method": {"name": "r²SCAN, with Bader's analysis of the density", "program": "our DFT code", "known_error": "In our tests on over 100 crystals, our DFT code's and VASP's mean charges of an element differed by 0.01 e in the median, and by about 0.3 e at most, in perchlorates, where our DFT code's match a calculation with all the electrons."}, "notes": ["Sites are numbered by element in the order of the structure's list, and are given only where an element's atoms differ by 0.05 e or more.", "A Bader charge is not an oxidation state: in a salt it's usually smaller, and in an alloy it also counts how the atoms share the space.", "Our own script averages the atoms' charges, and gives any maximum of the density on a bond between two like atoms of a non-metal or metalloid to those atoms.", "Electrons between the atoms, as in an electride, count as an atom's unless the density has a maximum there."], "structure": {"cell": {"a": 14.123, "b": 2.937, "c": 8.188, "beta": 96.93}, "sites": [["Cu", "2a", 0, 0, 0], ["Ag", "2c", 0, 0, 0.5], ["Ag", "4i", 0.3111, 0, 0.4058], ["Ag", "4i", 0.3535, 0, 0.7675], ["Ga", "4i", 0.1852, 0, 0.9087], ["Ga", "4i", 0.4601, 0, 0.2262]], "relaxed_in": "r²SCAN", "starting_structure": "a calculated one from the Alexandria database"}, "values": {"mean_charges_e": {"Cu": -0.11, "Ag": -0.06, "Ga": 0.1}, "charges_of_unlike_sites_e": {"Ag1": -0.1, "Ag2": -0.06, "Ag3": -0.04}, "mean_basin_volumes_Å3": {"Cu": 13.9, "Ag": 18.6, "Ga": 15.4}}, "ground_state": {"method": "r²SCAN", "program": "our DFT code", "energy_above_hull_meV_per_atom": 115, "magnetic_order": "none"}, "run_times": {"this_property": ["Our DFT code, r²SCAN single point with Bader charges (10 atoms, 540 k-points): 32 s on 16 vCPUs (Intel Xeon)."]}}